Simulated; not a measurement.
{"formula": "Na6Si3OS8", "space_group": "P2_1/c", "property": "relaxed structure and ground state", "method": {"name": "HSE06", "program": "VASP 6.6.1", "in_general": "The crystal is relaxed with density functional theory in VASP, a plane-wave PAW code, using HSE06, a hybrid functional with a quarter of exact exchange at short range, with spin. DFT starts from a learned potential's guess (PET-MAD or PET-OMat) where that lies near the starting structure, and from the starting structure too where the guess goes far. A few collinear magnetic orders are tried wherever a moment survives, and the relaxation keeps the starting symmetry unless such an order lowers it. All this is at 0 K, for perfectly ordered crystals, without zero-point energy, spin–orbit coupling, a Hubbard U or long-range dispersion forces. VASP gives the energies, forces and stresses, and our own optimiser moves the atoms and the cell, with the stress corrected for the finite cutoff."}, "structure": {"cell": {"a": 6.845, "b": 14.407, "c": 17.605, "beta": 111.52}, "sites": [["Na", "4e", 0.0118, 0.0754, 0.0851], ["Na", "4e", 0.0773, 0.6547, 0.8663], ["Na", "4e", 0.0967, 0.1851, 0.321], ["Na", "4e", 0.269, 0.0626, 0.5254], ["Na", "4e", 0.3492, 0.4982, 0.2919], ["Na", "4e", 0.4607, 0.1756, 0.9872], ["Si", "4e", 0.1856, 0.6481, 0.6494], ["Si", "4e", 0.3014, 0.6426, 0.1239], ["Si", "4e", 0.497, 0.2319, 0.1789], ["O", "4e", 0.1844, 0.7407, 0.1279], ["S", "4e", 0.0888, 0.5379, 0.124], ["S", "4e", 0.1076, 0.1193, 0.8463], ["S", "4e", 0.2212, 0.2473, 0.078], ["S", "4e", 0.2466, 0.6737, 0.3418], ["S", "4e", 0.2851, 0.5639, 0.5746], ["S", "4e", 0.4203, 0.142, 0.2634], ["S", "4e", 0.4127, 0.6339, 0.0293], ["S", "4e", 0.4221, 0.6307, 0.7722]], "relaxed_in": "HSE06", "starting_structure": "a measured one from the Crystallography Open Database", "before_relaxation": {"space_group": "P2_1/c", "cell": {"a": 6.801, "b": 14.341, "c": 17.514, "beta": 112.29}, "sites": [["Na", "4e", 0.0116, 0.0765, 0.0881], ["Na", "4e", 0.0699, 0.6512, 0.8616], ["Na", "4e", 0.1075, 0.186, 0.327], ["Na", "4e", 0.2742, 0.0625, 0.5278], ["Na", "4e", 0.3455, 0.5009, 0.2918], ["Na", "4e", 0.4573, 0.1704, 0.9873], ["Si", "4e", 0.1939, 0.6462, 0.6509], ["Si", "4e", 0.3045, 0.6436, 0.1243], ["Si", "4e", 0.4916, 0.2331, 0.1772], ["O", "4e", 0.186, 0.7423, 0.1277], ["S", "4e", 0.0889, 0.539, 0.1229], ["S", "4e", 0.0972, 0.1156, 0.8424], ["S", "4e", 0.2138, 0.2475, 0.0738], ["S", "4e", 0.2456, 0.6774, 0.3407], ["S", "4e", 0.2883, 0.5613, 0.5746], ["S", "4e", 0.4139, 0.1415, 0.2609], ["S", "4e", 0.4199, 0.6358, 0.0308], ["S", "4e", 0.4365, 0.6293, 0.7738]]}}, "values": {"volume_Å3_per_atom": 22.43, "density_g_per_cm3": 2.03, "formation_energy_eV_per_atom": -1.297, "magnetic_order": "none"}, "measured": ["The calculation began from the structure of COD 7044187 (Wu et al., Dalton Trans., 2017, doi:10.1039/C7DT03125D)."], "notes_on_the_results": {"notes": ["Relaxed Na₆Si₃OS₈: space group P2_1/c, 72 atoms in the primitive cell, 22.43 Å³ per atom, 2.03 g/cm³", "Neighbours: Na1 has 6 S (4 at 2.80 to 2.91 and 2 at 3.27 to 3.49 Å) and 1 Si at 3.48 Å [NaS₆ octahedron, uneven bonds, angles 64 to 105°]. Na2 has 6 S at 2.83 to 3.52 Å [1 more S at 4.19 Å]. Na3 has 1 O at 2.53 Å, 5 S (4 at 2.82 to 2.97 and 1 at 3.50 Å) and 2 Si at 3.24 and 3.27 Å. Na4 has 6 S (5 at 2.86 to 2.99 and 1 at 3.55 Å) and 1 Si at 3.39 Å. Na5 has 6 S at 2.77 to 2.98 Å [NaS₆ octahedron, angles 72 to 105°]. Na6 has 5 S at 2.86 to 2.94 Å [distorted NaS₅ square pyramid]. Si1 and Si2 have 1 O at 1.64 to 1.65 Å and 3 S at 2.07 to 2.19 Å [SiOS₃ tetrahedron, angles 104 to 117°]. Si3 has 4 S at 2.08 to 2.18 Å [SiS₄ tetrahedron, angles 105 to 117°]. O has 2 Si at 1.64 and 1.65 Å (153° apart) and 1 Na at 2.53 Å. S1 and S4 have 1 Si at 2.09 to 2.10 Å and 5 Na at 2.82 to 3.03 Å. S2 has 1 Si at 2.08 Å and 5 Na (3 at 2.77 to 2.87 and 2 at 3.27 to 3.52 Å). S3 and S5 have 1 Si at 2.08 Å and 4 Na at 2.80 to 2.95 Å. S6 has 2 Si at 2.18 and 2.19 Å (106° apart) and 3 Na (1 at 2.82, 1 at 2.98 and 1 at 3.49 Å). S7 has 1 Si at 2.07 Å and 5 Na (4 at 2.88 to 2.99 and 1 at 3.50 Å). S8 has 2 Si at 2.15 and 2.19 Å (106° apart) and 3 Na (1 at 2.91, 1 at 3.36 and 1 at 3.55 Å). The shortest Si–Si distance is 3.19 Å and Na–Na 3.65 Å.", "Formation energy: −1.297 eV per atom, from bcc Na (space group Im-3m), Si (space group Fd-3m), O₂ molecules and orthorhombic S₈ (space group Fddd).", "Magnetism: no moments.", "r²SCAN had relaxed the crystal to 21.77 Å³ per atom.", "Band gap (HSE06): no result, since the search for the band edges couldn't be completed."]}, "run_times": {"this_calculation": ["The learned potential PET-MAD, first guess at the structure, which DFT may not use (72 atoms): 26 s on 4 vCPUs (AMD EPYC).", "VASP, r²SCAN single point, 4 runs (72 atoms): from 7.2 min (2 k-points) to 31 min (12 k-points) on 16 vCPUs, summing to 80 min.", "The learned potential PET-OMat, finite-difference Hessian to precondition DFT's relaxation, 2 runs (72 atoms): 25 to 35 s each on 4 vCPUs (AMD EPYC).", "VASP, r²SCAN relaxation (72 atoms, 4 k-points, 3 steps): 21 min on 32 vCPUs (AMD EPYC).", "VASP, HSE06 relaxation (72 atoms, 2 k-points, 4 steps): 84 min on 32 vCPUs (Intel Xeon).", "VASP, r²SCAN single point with band energies (72 atoms, 8 k-points, bands at 52 k-points): 50 min on 32 vCPUs (AMD EPYC).", "Together these used 104 vCPU-hours."]}}